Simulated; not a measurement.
{"formula": "Rb7H5S", "space_group": "Cmcm", "property": "spin–orbit splittings at the band edges", "method": {"name": "r²SCAN with spin–orbit coupling", "program": "dft", "known_error": "In our tests on 11 semiconductors with no atom heavier than tellurium, r²SCAN's split-off energies were typically 5% under the measured ones (in Carrier and Wei, arXiv:cond-mat/0403409), while its gaps are usually too narrow, and its spin splittings have had only one test against measurement (Sakano et al., arXiv:1205.3005)."}, "notes": ["The bands, and so the gap, were made self-consistent with spin–orbit coupling, with no atom moved.", "The crystal has an inversion, which with time reversal keeps every level twofold, so no band's spins are split.", "Coordinates of k are in the reciprocal axes of the conventional cell.", "The remaining notes are on the crystal's structure and ground state.", "The gap in r²SCAN+rVV10 is typically 20 to 30% too narrow, by our tests."], "values": {"r²SCAN_gap_without_the_coupling_eV": 2.84, "r²SCAN_gap_with_the_coupling_eV": 2.84, "valence_top_at": "zone-boundary point k = (0, 1, 0)", "conduction_bottom_at": "near k = (0, 0.17, 0)", "valence_spin_splitting_meV": 0, "valence_spin_splitting_coefficient_α_eV_Å": 0, "conduction_spin_splitting_meV": 0, "conduction_spin_splitting_coefficient_α_eV_Å": 0}, "structure": {"cell": {"a": 4.396, "b": 13.752, "c": 24.654}, "sites": [["Rb", "4c", 0, 0.4644, 0.25], ["Rb", "8f", 0, 0.0956, 0.6126], ["Rb", "8f", 0, 0.1853, 0.1741], ["Rb", "8f", 0, 0.3662, 0.5344], ["H", "4a", 0, 0, 0], ["H", "8f", 0, 0.274, 0.0713], ["H", "8f", 0, 0.458, 0.642], ["S", "4c", 0, 0.7991, 0.25]], "relaxed_in": "r²SCAN+rVV10", "starting_structure": "a calculated one from the Alexandria database"}, "ground_state": {"method": "r²SCAN+rVV10", "program": "dft", "energy_above_hull_meV_per_atom": 22, "magnetic_order": "none"}, "notes_on_the_results": {"notes": ["Without the coupling, neither edge is a threefold level that lies clear of the other bands, so no split-off energy is given."]}, "run_times": {"this_property": ["r²SCAN single point (26 atoms, 20 k-points): 21 s on 4 vCPUs (Intel Xeon).", "r²SCAN single point (26 atoms, 48 k-points): 18 s on 16 vCPUs (Intel Xeon).", "r²SCAN single point with band energies, 3 runs (26 atoms, 20 k-points): from 11 s (bands at 16 k-points) to 23 s (bands at 43 k-points) on 16 vCPUs (Intel Xeon), summing to 46 s.", "r²SCAN+SOC single point with band energies (26 atoms, 20 k-points, with a search for the band edges over many further k-points): 43 s on 16 vCPUs (Intel Xeon).", "Together these used 30 vCPU-minutes."]}}